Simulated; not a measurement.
{"material": "amorphous Si₇₆P₂₄ oxide", "nominal_atomic_percent": {"O": 67.95, "P": 7.69, "Si": 24.36}, "how_its_cells_were_made": "The learned potential PET-MAD-S 1.6 cooled 6 melts of about 102 atoms (starting temperature 4200 to 4500 K) at 92 to 99 K/ps, with its pressure corrected to DFT's, to 45% of their starting temperature, and then to 300 K in a few ps. VASP, in r²SCAN+rVV10 without spin, then relaxed each glass's atoms and volume at 0 K. Springs kept the hot anions from pairing. So fast a quench leaves more disorder than a real glass has, and the composition may really crystallise or unmix.", "cells": 6, "density": {"method": "The volume that VASP's r²SCAN+rVV10 gave after the learned potential's quench.", "known_error": "It was 4% from the measured density (root mean square) in 45 oxide glasses and dense films.", "g_per_cm3": 2.35}, "thermal_conductivity": {"method": "Calculated by the harmonic theory of Allen and Feldman, in r²SCAN+rVV10 without spin, by our plane-wave PAW DFT code. That relaxed each cell's atoms again at its volume, to 0.003 eV/Å, and found its force constants by perturbation theory, at 500 eV and Γ. They were interpolated to 4×4×4 wavevectors, with the long-ranged forces of the Born charges. A mode's diffusivity sums its couplings to the others by the heat flux, and we gave that sum's delta function a Gaussian's standard deviation of 1.5 meV, which is four spacings of the lower half of the modes. The modes have Bose–Einstein statistics, and the structure is frozen at every temperature. Anharmonicity, the long free paths of sound waves, any electrons' heat and a film's interfaces are left out.", "known_error": "It usually reads low, and it failed its check on films. For about 55 bulk oxide glasses at room temperature, it gave a median 0.8 of the measured value, and 0.65 to 1.1 for eight in ten. About a quarter of those were measured as diffusivities, which we multiplied by our own heat capacities. For 19 oxide and nitride films the median was 0.8 too, but that range was 0.5 to 1.6, and it predicted the changes between one laboratory's films no better than assuming none. In–Zn and In–Ga–Zn oxides read 0.45 to 0.75, and no oxide of Hf or Zr could be checked. Other temperatures are nearly unchecked, and the cold values can be much lower still, as Si₃N₄'s was at 100 K.", "numerical_tests": "In tests on three to fourteen oxide cells each, other k-points, a higher cutoff or HSE06 moved the value at 300 K by under 2%. Twice the atoms moved Al₂O₃'s by 2%, and SiO₂'s by −1 ± 8%. VASP's force constants, with our own sum, agreed within 3% in two cells.", "cautions": ["Some of these results are doubtful; see the notes after them."], "at_300_k_w_per_m_k": 0.916, "its_standard_error_over_the_cells": 0.03, "by_cell_at_300_k_w_per_m_k": {"1": 0.822, "2": 0.89, "3": 1.0, "4": 0.93, "5": 0.961, "6": 0.89}, "thermal_diffusivity_at_300_k_mm2_per_s": 0.534, "by_temperature_w_per_m_k": {"100 K": 0.46, "150 K": 0.636, "200 K": 0.759, "250 K": 0.849, "300 K": 0.916, "400 K": 1.01, "500 K": 1.07, "600 K": 1.11}, "notes_on_the_results": {"cautions": ["In cell 3, some interpolated modes away from Γ are imaginary, and are left out."]}}, "minimum_thermal_conductivity": {"method": "Cahill and Pohl's formula, for comparison, with the speeds of sound from Voigt's averages of VASP's r²SCAN+rVV10 elastic constants. For those a learned potential proposed how the ions follow a strain.", "known_error": "For about 75 oxides and nitrides, the value at 300 K was a median 1.0 times the measured one, and 0.7 to 1.6 for eight in ten. Such cells' Young's moduli average about a fifth under the measured ones, so the speeds are probably a tenth low.", "longitudinal_and_transverse_speeds_km_per_s": [5.57, 3.39], "at_300_k_w_per_m_k": 1.0, "at_high_temperature_w_per_m_k": 1.2}, "thermodynamics": {"method": "Our harmonic sums over the same r²SCAN+rVV10 modes of our DFT code, at constant volume.", "known_error": "They weren't checked against measurements. They leave out anharmonicity, expansion, the glass transition and the configurational entropy.", "heat_capacity_j_per_g_k": {"100 K": 0.264, "150 K": 0.412, "200 K": 0.536, "250 K": 0.641, "300 K": 0.73, "400 K": 0.867, "500 K": 0.963, "600 K": 1.03}, "vibrational_entropy_at_300_k_j_per_k_and_mole_of_atoms": 14.3, "zero_point_energy_mev_per_atom": 106.0}, "vibrations": {"method": "Our sums over the same harmonic r²SCAN+rVV10 modes and Allen–Feldman diffusivities of our DFT code, with the cells pooled. A participation ratio is 1 where all atoms share a mode's energy equally.", "known_error": "They weren't checked against measurements. In four cells of various glasses, VASP's wavenumbers agreed within about 5 cm⁻¹ (root mean square). So small a cell describes the lowest band poorly, and overstates a localised mode's participation ratio.", "columns": ["per cent of the modes", "their mean diffusivity in mm²/s", "per cent of the conductivity at 300 K", "their mean participation ratio at Γ", "per cent of the infrared intensity at Γ, by the Born charges of every cell"], "by_wavenumber_per_cm": {"0 to 100": [6.7, 0.902, 19.0, 0.49, 0.1], "100 to 200": [11.3, 0.782, 27.0, 0.49, 0.3], "200 to 300": [10.9, 0.641, 19.7, 0.48, 0.7], "300 to 400": [12.8, 0.478, 15.5, 0.47, 3.6], "400 to 500": [12.0, 0.307, 8.2, 0.44, 11.9], "500 to 600": [6.3, 0.267, 3.1, 0.37, 3.4], "600 to 700": [4.5, 0.356, 2.4, 0.39, 2.4], "700 to 800": [6.5, 0.309, 2.4, 0.31, 3.9], "800 to 900": [6.5, 0.163, 1.0, 0.22, 4.2], "900 to 1000": [2.3, 0.075, 0.1, 0.07, 11.8], "1000 to 1100": [7.4, 0.152, 0.6, 0.18, 34.1], "1100 to 1200": [7.4, 0.238, 0.7, 0.23, 17.0], "1200 to 1300": [3.5, 0.199, 0.2, 0.12, 3.7], "1300 to 1400": [2.0, 0.066, 0.0, 0.04, 3.0]}}, "dielectric_response": {"method": "Perturbation theory in r²SCAN+rVV10 by our DFT code, on a shifted 2×2×2 mesh, with the ions' part from the harmonic modes at Γ. One soft mode can dominate that part in a cell, so these are medians over every cell.", "known_error": "These weren't themselves checked against measurements. In 356 oxide cells both constants were a median 2% above those of a method in VASP, whose static constant erred by about 25% against measured oxides. That one was 1.6 to 1.8 times too high for five of nine films with much La or Zr, and only 0.4 to 0.6 of the four highest measured constants, those of Nb₂O₅, SrTa₂O₆, LaLuO₃ and a bismuth borate.", "electronic_dielectric_constant": 2.22, "static_dielectric_constant": 4.36, "mean_born_charges_e": {"O": -1.58, "P": 3.41, "Si": 3.33}}, "run_times": ["r²SCAN+rVV10 relaxation, perturbation theory with a field and Allen–Feldman sums in our DFT code, 6 runs (100 to 103 atoms): 384 to 467 s each on 16 vCPUs (AMD EPYC)."]}